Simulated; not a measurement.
{"formula": "CH6CdCl3N3", "space_group": "Pnma", "property": "electric field gradients and quadrupole couplings", "method": {"name": "r²SCAN+rVV10", "program": "dft", "known_error": "In our tests on 74 crystals, 83 quadrupole couplings of various elements lay typically 10% from the measured ones, and within 25% four times in five, though small ones can be far off."}, "notes": ["The gradients are for atoms at rest. Vzz is the tensor's principal value of largest size. A coupling is the size of eQVzz/h, for the isotope's tabulated quadrupole moment Q (Stone, IAEA, INDC(NDS)-0833, 2021). A site's number counts its element's sites in the structure's order.", "Our tests had no ²H, and no ¹⁴N in a molecule. Where water or a CH₃, NH₃ or NH₄ group turns, a measured coupling is an average, and can be far smaller.", "The remaining notes are on the crystal's structure and ground state.", "The gap in r²SCAN+rVV10 is typically 20 to 30% too narrow, by our tests."], "caution": "The crystal's structure or ground state is in some doubt; see the notes after the results.", "structure": {"cell": {"a": 6.535, "b": 8.145, "c": 15.323}, "sites": [["Cd", "4c", 0.0897, 0.25, 0.2498], ["C", "4c", 0.2451, 0.25, 0.5678], ["N", "4c", 0.1943, 0.25, 0.6519], ["N", "8d", 0.2712, 0.1087, 0.5259], ["H", "8d", 0.1896, 0.1446, 0.6867], ["H", "8d", 0.2421, 0.0007, 0.5563], ["H", "8d", 0.2057, 0.6057, 0.9606], ["Cl", "4c", 0.3401, 0.25, 0.1137], ["Cl", "8d", 0.1602, 0.5291, 0.815]], "relaxed_in": "r²SCAN+rVV10", "starting_structure": "a calculated one from the Alexandria database"}, "values": {"sites": {"Cd": {"Vzz_1e21_V_per_m2": 1.91, "asymmetry": 0.65}, "C": {"Vzz_1e21_V_per_m2": 2.73, "asymmetry": 0.01}, "N1": {"Vzz_1e21_V_per_m2": -8.77, "asymmetry": 0.29, "isotope": "14N", "quadrupole_coupling_size_MHz": 4.33, "highest_NQR_line_MHz": 3.57}, "N2": {"Vzz_1e21_V_per_m2": -8.53, "asymmetry": 0.32, "isotope": "14N", "quadrupole_coupling_size_MHz": 4.22, "highest_NQR_line_MHz": 3.5}, "H1": {"Vzz_1e21_V_per_m2": 3.53, "asymmetry": 0.19, "isotope": "2H", "quadrupole_coupling_size_MHz": 0.244, "highest_NQR_line_MHz": 0.195}, "H2": {"Vzz_1e21_V_per_m2": 3.42, "asymmetry": 0.2, "isotope": "2H", "quadrupole_coupling_size_MHz": 0.236, "highest_NQR_line_MHz": 0.189}, "H3": {"Vzz_1e21_V_per_m2": 3.45, "asymmetry": 0.2, "isotope": "2H", "quadrupole_coupling_size_MHz": 0.239, "highest_NQR_line_MHz": 0.191}, "Cl1": {"Vzz_1e21_V_per_m2": -4.81, "asymmetry": 0.44, "Vzz_axis": "along b", "isotope": "35Cl", "quadrupole_coupling_size_MHz": 9.49, "highest_NQR_line_MHz": 4.9}, "Cl2": {"Vzz_1e21_V_per_m2": -5.21, "asymmetry": 0.37, "Vzz_axis": "towards a neighbouring H", "isotope": "35Cl", "quadrupole_coupling_size_MHz": 10.3, "highest_NQR_line_MHz": 5.26}}}, "ground_state": {"method": "r²SCAN+rVV10", "program": "dft", "energy_above_hull_meV_per_atom": 24, "magnetic_order": "none"}, "notes_on_the_results": {"notes": ["By Löwdin's projections, Cl1's p orbital along the axis of Vzz holds 1.92 electrons, and the two across it 1.88 each on average; Cl2's p orbital along the axis of Vzz holds 1.92 electrons, and the two across it 1.88 each on average. These counts move charge from anions to cations, so they compare only between sites with like neighbours, and to about 0.03 electron. In our tests an imbalance of under 0.2 electron followed the gradient poorly.", "The remaining notes are on the crystal's structure and ground state.", "The crystal's relaxation moved far from the starting structure."]}, "run_times": {"this_property": ["r²SCAN+rVV10 single point with electric field gradients (56 atoms, 48 k-points): 23 s on 16 vCPUs (Intel Xeon).", "r²SCAN+rVV10 single point (56 atoms, 48 k-points): 41 s on 16 vCPUs (Intel Xeon).", "Together these used 17 vCPU-minutes."]}}